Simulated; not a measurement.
{"formula": "Sb6O13", "space_group": "Imm2", "property": "elastic stiffness", "method": {"name": "r²SCAN, from the stresses under small strains with the atoms relaxed, at 0 K", "program": "dft", "known_error": "In our tests of r²SCAN on semiconductors and insulators without moments, the bulk modulus was typically 6% from the measured one (167 crystals), and the shear modulus 4%, mostly too high (57)."}, "notes": ["The values leave out spin–orbit coupling.", "The remaining notes are on the crystal's structure and ground state.", "The gap in r²SCAN is typically 20 to 30% too narrow, by our tests."], "caution": "Some of these results are doubtful; see the notes after them.", "structure": {"cell": {"a": 7.235, "b": 7.259, "c": 10.422}, "sites": [["Sb", "4c", 0.2349, 0, 0], ["Sb", "4c", 0.25, 0, 0.4875], ["Sb", "4d", 0, 0.2528, 0.2416], ["O", "2a", 0, 0, 0.1686], ["O", "2a", 0, 0, 0.5546], ["O", "2a", 0, 0, 0.9115], ["O", "2b", 0, 0.5, 0.3063], ["O", "2b", 0, 0.5, 0.9224], ["O", "8e", 0.1908, 0.2884, 0.1069], ["O", "8e", 0.1959, 0.2081, 0.3678]], "relaxed_in": "r²SCAN", "starting_structure": "a calculated one from the Materials Project"}, "values": {"bulk_modulus_GPa": null, "shear_modulus_GPa": null, "young_modulus_GPa": null, "poisson_ratio": null, "elastically_stable": null, "elastic_constants_GPa": null, "density_g_per_cm3": 5.69}, "ground_state": {"method": "r²SCAN", "program": "dft", "energy_above_hull_meV_per_atom": 55, "magnetic_order": "none"}, "notes_on_the_results": {"notes": ["A strain of about 1% moves atoms by up to 0.38 Å, and that cell ends about 8 meV per atom below the relaxed crystal. So the crystal is unstable, or only a small barrier keeps it from a lower structure, and there are no reliable elastic constants. Atoms of the site Sb1, counting that element's sites in the structure's order, move furthest, one of them roughly along [101], under the strain ε₂ = +1%, ε₅ = −1.5% (x along a and y in the plane of a and b).", "A linear fit to the stresses all the same gives, in GPa, C₁₁ = 230, C₁₂ = 55.5, C₁₃ = 71.3, C₂₂ = 267, C₂₃ = 78.9, C₃₃ = 206, C₄₄ = 65.0, C₅₅ = 65.8, C₆₆ = −26.2 (atoms relaxed under strains of about 1%, x along a and y in the plane of a and b). By those the crystal would be mechanically unstable, but such a fit can't show that it is. These numbers may be far off, and don't count as results.", "That fit includes the lower structure's stress, so its numbers aren't this crystal's."]}, "run_times": {"this_property": ["r²SCAN relaxation in a fixed cell for the elastic constants, 6 runs (19 atoms, 72 k-points): from 33 s (8 steps) to 52 s (9 steps) on 16 vCPUs, summing to 4.4 min."]}}